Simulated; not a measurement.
{"material": "amorphous SiO₂/largely crystalline HfO₂ with an oxide layer of 75% Ta and 25% In", "family": "dipole layers between amorphous silica and largely crystalline hafnia", "design": {"dopant": "In", "codopant": "Ta", "share": 75}, "added_cations_1e14_per_cm2": {"In": 1.81, "Ta": 5.44}, "method": "Learned potentials made this structure. NEP89 quenched the two films, and PET-MAD relaxed them, and then, with every mass set to 25 u, melted the middle of the stack at 5000 K, held it at 3200 K for 4.5 ps, cooled it to 1400 K in 9 ps and then to 100 K, and relaxed it. r²SCAN at 500 eV (PAW, Γ point, dipole correction) then relaxed it for up to 12 steps, towards 0.12 eV/Å. Atoms tagged 0 stayed where the potentials put them, and those tagged 2 moved as one body. The undoped stacks' and crystalline oxides' values were calculated beforehand in the DFT code, with the same PAW files. A threshold shift is the vacuum step of a blank, which is the same stack with a layer of HfO₂, less this stack's.", "check_against_measurements": "This method missed its check: for six elements, differences between mean shifts were 0.32 V off, where 0.25 was allowed and predicting no change gives 0.44. That supports a large change's direction, and not its size. The other quantities are unchecked. No measured shift was compared for In.", "limits": "There is no silicon channel, gate metal or fixed charge, and the layer was put at the interface by hand. The potentials have no explicit long-range electrostatics. PET-MAD's energies favour large dipoles more than r²SCAN's do, so it probably exaggerates differences between layers. The slab's free faces can set its gap. The melt's height is fixed by an assumed volume for each oxide, which the added thickness mostly repeats.", "note": "This is one small glass. Its step scatters from glass to glass by 0.6 to 1.2 V, depending on the layer, so only the mean of many is a prediction. A state's shares are as the DFT code divides it among the atoms, and another division would give other shares.", "zero_of_the_shifts": "The blank only adds HfO₂ to HfO₂, which should shift nothing, yet its vacuum step lies 0.26 ± 0.05 V from that of the stack with no layer, for an unknown cause. So the zero of these shifts is unsure by about that much, and those from the blank were mostly more negative than the measured ones. This layer's mean shift is negative from the blank and positive from the stack with no layer, so the calculation doesn't show which way it moves a threshold.", "threshold_shift_of_all_cells_V": {"mean": -0.148, "standard_error": 0.063, "cells": 125, "mean_from_the_stack_with_no_layer": 0.108}, "r2SCAN": {"vacuum_step_hafnia_less_silica_eV": -1.272, "slab_gap_eV": 3.649, "highest_filled_state_shares": {"O": 0.95, "Si": 0.0, "Hf": 0.05, "In": 0.0, "Ta": 0.01}, "lowest_empty_state_shares": {"O": 0.38, "Si": 0.0, "Hf": 0.26, "In": 0.01, "Ta": 0.35}, "threshold_shift_V": 0.127, "largest_force_left_eV_per_angstrom": 0.066, "dopants": {"In": {"effective_coordination_number": 4.1, "oxygen_bond_angstrom": 2.052, "share_of_its_oxygens_on_Si": 0.56, "share_of_its_oxygens_on_Hf": 0.44}, "Ta": {"effective_coordination_number": 5.35, "oxygen_bond_angstrom": 1.966, "share_of_its_oxygens_on_Si": 0.11, "share_of_its_oxygens_on_Hf": 0.74}}, "Si_O_Si_bridges": 44, "oxygens_on_one_Si": 8, "O_O_bonds": 0}, "structure_from_the_learned_potentials": {"cell_angstrom": [10.5, 10.5, 30.0], "elements": "O O O O O O O O O Si O O Si Si O Si Si Si O O O O O O O Si O O O O O Si O O O O O O O O O O Si Si Si O Si O O O Si O O O Si Si O O Si Si Si O Si O Si Si O O Si O Si Si O Hf O O Hf Hf Hf O O Hf Hf O O O O Hf O O O O Hf Hf Hf Hf Hf O O O O Hf Hf O O O Hf O Hf O O O Hf Hf O O Hf O O Hf O Hf O O O Hf Hf O O O O O O Hf O O O O O O O O O O In O O O Ta O Ta O O O O O O Ta O O O Ta O O O Ta Ta In O O", "tags": "01101110110101000101001000100111001000011100110111111101000100000100111121112212122111121122111111222112222212221121222222121221111122122212111111111111111111111111111111", "positions_angstrom": [[2.528, 2.356, 8.016], [1.625, 6.571, 13.945], [6.015, 9.182, 10.666], [9.384, 2.866, 5.744], [9.886, 0.652, 13.045], [8.75, 2.36, 11.328], [6.314, 6.276, 13.654], [5.701, 1.542, 8.402], [3.712, 2.113, 10.293], [1.77, 8.041, 10.171], [9.777, 0.232, 6.013], [0.158, 8.216, 10.303], [1.121, 2.605, 8.79], [6.002, 0.056, 11.571], [4.651, 5.591, 5.474], [5.046, 5.304, 8.628], [5.757, 1.38, 6.789], [9.251, 8.957, 9.883], [10.267, 6.33, 7.829], [4.53, 10.368, 12.27], [6.161, 8.542, 8.131], [0.676, 4.146, 8.634], [4.078, 7.486, 13.525], [8.3, 8.687, 6.462], [2.06, 7.514, 8.614], [2.782, 2.344, 6.398], [2.22, 9.15, 13.072], [6.246, 7.569, 5.688], [6.214, 5.723, 7.596], [7.488, 4.228, 14.709], [2.258, 7.079, 11.449], [8.761, 3.988, 11.535], [2.756, 3.814, 5.71], [6.211, 10.37, 6.314], [6.045, 1.496, 10.809], [10.495, 1.789, 7.949], [9.468, 9.701, 8.468], [2.093, 6.323, 6.305], [4.251, 1.66, 6.176], [2.629, 9.413, 10.49], [1.131, 2.249, 10.333], [8.023, 7.846, 9.84], [6.706, 8.83, 6.634], [8.045, 3.649, 6.33], [2.541, 7.535, 13.034], [4.808, 5.996, 18.581], [3.29, 5.213, 6.292], [0.755, 10.355, 16.072], [8.978, 10.211, 10.819], [5.357, 6.63, 9.69], [2.982, 10.082, 11.948], [5.407, 3.946, 9.488], [2.564, 3.643, 12.128], [9.786, 4.369, 12.744], [1.117, 7.121, 7.343], [2.456, 2.33, 11.257], [1.428, 1.684, 5.749], [7.371, 4.934, 5.502], [9.78, 4.975, 8.595], [8.751, 0.836, 11.966], [6.162, 5.963, 5.991], [6.855, 2.518, 6.353], [9.676, 9.382, 6.897], [8.59, 4.231, 7.77], [10.389, 1.69, 6.317], [6.375, 7.975, 9.623], [3.717, 4.89, 7.823], [0.492, 8.458, 6.652], [5.525, 7.532, 14.244], [9.202, 4.846, 10.163], [5.212, 2.34, 9.722], [6.508, 4.676, 13.513], [3.564, 9.079, 24.526], [0.145, 4.366, 19.086], [10.194, 8.799, 18.113], [5.275, 8.424, 18.746], [1.815, 2.678, 24.096], [1.815, 7.927, 24.094], [5.037, 1.672, 20.445], [7.067, 6.638, 24.462], [6.434, 8.87, 14.035], [3.564, 5.263, 22.996], [5.315, 7.926, 24.094], [0.952, 0.853, 18.254], [0.118, 2.655, 20.214], [10.346, 5.295, 20.825], [7.076, 5.686, 20.873], [0.068, 0.014, 22.995], [9.337, 6.075, 18.573], [3.568, 0.424, 20.952], [0.063, 3.829, 24.519], [5.314, 9.394, 22.706], [8.947, 3.744, 15.897], [1.742, 1.105, 20.206], [5.5, 6.972, 20.372], [9.764, 1.092, 17.026], [5.853, 1.829, 17.087], [6.343, 10.283, 16.856], [0.066, 6.639, 24.462], [3.566, 1.389, 24.468], [1.816, 4.143, 22.704], [6.884, 9.718, 18.901], [1.713, 5.715, 16.214], [8.817, 9.398, 22.702], [1.817, 1.416, 22.514], [8.818, 6.668, 22.508], [8.815, 2.676, 24.089], [0.066, 9.081, 24.52], [9.038, 1.37, 20.423], [7.062, 3.827, 24.515], [5.312, 1.414, 22.508], [7.066, 1.388, 24.459], [8.888, 6.89, 20.475], [1.976, 7.863, 20.475], [5.315, 6.666, 22.511], [3.232, 9.186, 16.812], [5.313, 2.677, 24.089], [8.814, 4.146, 22.701], [8.82, 1.418, 22.506], [0.064, 5.262, 22.994], [1.818, 6.665, 22.511], [7.065, 0.011, 22.993], [10.467, 0.185, 20.907], [3.565, 3.83, 24.522], [0.879, 7.611, 16.406], [7.064, 5.263, 22.994], [3.565, 0.012, 23.0], [5.256, 1.735, 15.234], [2.141, 4.206, 14.984], [3.72, 5.108, 20.699], [10.083, 5.424, 16.246], [3.564, 6.226, 16.275], [1.818, 9.391, 22.702], [8.816, 7.929, 24.09], [7.03, 0.599, 20.766], [3.565, 6.638, 24.466], [0.065, 1.388, 24.466], [5.312, 4.144, 22.7], [7.675, 2.396, 16.771], [7.066, 9.079, 24.519], [3.849, 7.915, 20.965], [10.168, 2.319, 15.377], [8.626, 7.611, 15.398], [7.262, 8.22, 20.29], [0.918, 0.857, 14.245], [5.552, 7.681, 15.916], [5.015, 4.005, 13.76], [4.229, 3.326, 16.94], [1.458, 9.386, 17.619], [2.717, 1.682, 14.655], [7.396, 9.142, 15.704], [2.215, 0.991, 12.17], [1.942, 4.71, 18.158], [8.548, 0.536, 18.657], [7.814, 8.354, 17.562], [10.485, 7.964, 20.74], [8.687, 10.431, 15.689], [3.898, 3.029, 15.022], [2.382, 7.458, 18.504], [3.105, 2.604, 19.745], [1.996, 9.657, 19.529], [9.532, 7.321, 17.017], [5.384, 0.705, 18.793], [5.517, 3.314, 19.268], [7.277, 0.346, 12.536], [3.887, 4.304, 19.024], [4.176, 7.643, 17.381], [1.199, 4.715, 13.111], [7.253, 4.391, 12.08], [9.716, 3.153, 17.827]]}, "structure_after_r2SCAN": {"cell_angstrom": [10.5, 10.5, 30.0], "elements": "O O O O O O O O O Si O O Si Si O Si Si Si O O O O O O O Si O O O O O Si O O O O O O O O O O Si Si Si O Si O O O Si O O O Si Si O O Si Si Si O Si O Si Si O O Si O Si Si O Hf O O Hf Hf Hf O O Hf Hf O O O O Hf O O O O Hf Hf Hf Hf Hf O O O O Hf Hf O O O Hf O Hf O O O Hf Hf O O Hf O O Hf O Hf O O O Hf Hf O O O O O O Hf O O O O O O O O O O In O O O Ta O Ta O O O O O O Ta O O O Ta O O O Ta Ta In O O", "tags": "01101110110101000101001000100111001000011100110111111101000100000100111121112212122111121122111111222112222212221121222222121221111122122212111111111111111111111111111111", "positions_angstrom": [[2.528, 2.356, 8.016], [1.719, 6.487, 13.887], [6.06, 9.171, 10.666], [9.384, 2.866, 5.744], [9.966, 0.571, 12.915], [8.808, 2.311, 11.258], [6.335, 6.178, 13.526], [5.701, 1.542, 8.402], [3.729, 2.058, 10.258], [1.773, 8.032, 10.156], [9.777, 0.232, 6.013], [0.164, 8.222, 10.299], [1.121, 2.605, 8.79], [6.042, 0.047, 11.573], [4.651, 5.591, 5.474], [5.046, 5.304, 8.628], [5.757, 1.38, 6.789], [9.242, 8.921, 9.864], [10.267, 6.33, 7.829], [4.565, 10.34, 12.257], [6.161, 8.542, 8.131], [0.676, 4.146, 8.634], [4.144, 7.462, 13.412], [8.3, 8.687, 6.462], [2.06, 7.514, 8.614], [2.782, 2.344, 6.398], [2.26, 9.092, 13.027], [6.246, 7.569, 5.688], [6.214, 5.723, 7.596], [7.519, 4.181, 14.672], [2.271, 7.041, 11.39], [8.807, 3.93, 11.501], [2.756, 3.814, 5.71], [6.211, 10.37, 6.314], [6.068, 1.489, 10.808], [10.495, 1.789, 7.949], [9.468, 9.701, 8.468], [2.093, 6.323, 6.305], [4.251, 1.66, 6.176], [2.665, 9.386, 10.452], [1.138, 2.23, 10.325], [8.034, 7.794, 9.796], [6.706, 8.83, 6.634], [8.045, 3.649, 6.33], [2.594, 7.473, 12.968], [4.969, 5.808, 18.385], [3.29, 5.213, 6.292], [0.864, 10.226, 15.924], [8.883, 10.156, 10.784], [5.354, 6.628, 9.684], [3.03, 10.033, 11.912], [5.401, 3.94, 9.482], [2.609, 3.588, 12.096], [9.818, 4.289, 12.728], [1.117, 7.121, 7.343], [2.48, 2.283, 11.221], [1.428, 1.684, 5.749], [7.371, 4.934, 5.502], [9.78, 4.975, 8.595], [8.772, 0.803, 11.919], [6.162, 5.963, 5.991], [6.855, 2.518, 6.353], [9.676, 9.382, 6.897], [8.59, 4.231, 7.77], [10.389, 1.69, 6.317], [6.386, 7.961, 9.617], [3.717, 4.89, 7.823], [0.492, 8.458, 6.652], [5.599, 7.46, 14.11], [9.224, 4.831, 10.159], [5.231, 2.331, 9.723], [6.552, 4.582, 13.448], [3.727, 8.893, 24.343], [0.284, 4.212, 18.93], [10.316, 8.643, 17.971], [5.441, 8.236, 18.579], [1.978, 2.492, 23.912], [1.979, 7.741, 23.91], [5.192, 1.492, 20.274], [7.23, 6.452, 24.279], [6.552, 8.759, 13.866], [3.727, 5.077, 22.812], [5.478, 7.74, 23.911], [1.079, 0.715, 18.094], [0.284, 2.502, 20.048], [10.506, 5.138, 20.656], [7.238, 5.496, 20.688], [0.232, -0.173, 22.812], [9.484, 5.93, 18.405], [3.724, 0.248, 20.772], [0.226, 3.642, 24.336], [5.477, 9.207, 22.523], [9.043, 3.63, 15.761], [1.899, 0.941, 20.03], [5.646, 6.768, 20.19], [9.873, 0.97, 16.872], [5.985, 1.692, 16.98], [6.523, 10.169, 16.71], [0.229, 6.453, 24.279], [3.73, 1.202, 24.285], [1.979, 3.956, 22.521], [7.027, 9.557, 18.74], [1.858, 5.604, 16.141], [8.981, 9.211, 22.519], [1.981, 1.23, 22.331], [8.982, 6.482, 22.325], [8.978, 2.49, 23.905], [0.229, 8.894, 24.337], [9.204, 1.22, 20.253], [7.226, 3.641, 24.332], [5.475, 1.228, 22.325], [7.23, 1.201, 24.276], [9.042, 6.744, 20.301], [2.128, 7.694, 20.308], [5.478, 6.479, 22.327], [3.346, 9.028, 16.677], [5.477, 2.491, 23.906], [8.978, 3.959, 22.518], [8.984, 1.231, 22.323], [0.228, 5.076, 22.81], [1.981, 6.478, 22.327], [7.229, -0.175, 22.81], [10.624, 0.031, 20.724], [3.728, 3.644, 24.338], [1.01, 7.495, 16.268], [7.228, 5.076, 22.81], [3.728, -0.174, 22.816], [5.353, 1.622, 15.139], [2.227, 4.091, 14.915], [3.944, 4.92, 20.52], [10.227, 5.295, 16.079], [3.718, 6.081, 16.094], [1.981, 9.205, 22.519], [8.98, 7.743, 23.907], [7.18, 0.416, 20.592], [3.728, 6.451, 24.282], [0.229, 1.202, 24.282], [5.476, 3.958, 22.516], [7.805, 2.23, 16.608], [7.229, 8.892, 24.336], [4.004, 7.732, 20.78], [10.263, 2.218, 15.221], [8.778, 7.499, 15.207], [7.417, 8.044, 20.122], [1.001, 0.745, 14.116], [5.67, 7.603, 15.772], [5.077, 3.885, 13.654], [4.312, 3.211, 16.828], [1.568, 9.249, 17.456], [2.798, 1.56, 14.57], [7.542, 9.018, 15.526], [2.238, 0.93, 12.11], [2.091, 4.542, 18.039], [8.696, 0.387, 18.498], [7.946, 8.202, 17.375], [10.64, 7.804, 20.589], [8.833, 10.304, 15.516], [3.984, 2.898, 14.922], [2.524, 7.25, 18.341], [3.275, 2.436, 19.578], [2.129, 9.489, 19.357], [9.658, 7.184, 16.842], [5.495, 0.496, 18.642], [5.693, 3.086, 19.015], [7.303, 0.377, 12.551], [4.054, 4.113, 18.82], [4.301, 7.488, 17.238], [1.234, 4.627, 13.103], [7.293, 4.287, 12.027], [9.814, 3.027, 17.679]]}, "run_times": ["melt and quench of 2 cells with the learned potential PET-MAD, 64 runs (170 atoms): 2,376 to 5,275 s each on 4 vCPUs (AMD EPYC, Intel Xeon).", "r²SCAN relaxation, 128 runs (170 atoms): 103 to 959 s each on 16 vCPUs (AMD EPYC, Intel Xeon).", "HSE06 single point, 4 runs (170 atoms): 453 to 756 s each on 16 vCPUs (AMD EPYC, Intel Xeon)."]}